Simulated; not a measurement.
{"material": "amorphous Si₁O₀.₄₄N₁.₀₄ on Si", "family": "amorphous insulators on silicon, germanium and other cubic channels", "design": {"channel": "Si", "host": "Si", "guest": null, "share": 0.4, "nitrogen": 0.7}, "what": "one periodic stack of amorphous Si₁O₀.₄₄N₁.₀₄ and Si(001), with two interfaces", "formula": "N70O29Si147", "method": "A stack is periodic, with two abrupt interfaces on Si(001), and has no native oxide, interlayer, hydrogen or fixed charge. The insulator has just enough extra anions to take the electrons of the faces' cut bonds. The insulator was melted and quenched between the faces by the learned potential PET-MAD, with every mass set to 25 u, under restraints that keep the channel whole, its back bonds free of anions, the anions apart and the film unpolarised. Then r²SCAN relaxed it for up to about eight steps at one k-point, with the channel's inner planes held, and lined up the two sides by the potentials at their atoms. The insulator's edges are medians over 5 cells of the glass alone, which PET-MAD quenched and r²SCAN relaxed. They are from PBE0 with 1/ε∞ of exact exchange, in one snapshot of PET-MAD's zero-point and 300 K vibrations. The channel's edges are HSE06's at r²SCAN's lattice, with the valence edge raised as spin–orbit coupling raises r²SCAN's. The code is our DFT code, but for the channel's lattice and spin–orbit shift and the glass's ε∞, which are VASP's.", "check_against_measurements": {"summary": "This method failed its check, against internal photoemission from one group on 12 channels and photoemission from seven groups on silicon. Between channels, a change in the insulator's conduction edge over the channel's valence edge was 0.68 eV off (root mean square), where 0.5 was allowed and predicting no change gives 0.70. A change of insulator was 0.69 eV off for electrons, against 0.64, and 0.87 for holes, against 0.92. Without silica, both were about twice as far off as predicting no change. Against internal photoemission, the conduction edges of insulators other than silica lay 0.5 eV too low on silicon, on average, and 0.5 eV too high on germanium. Barriers for holes were 0.7 eV too high on average, and Al₂O₃'s and HfO₂'s on silicon 0.9 to 2.3 eV too high. Nine of the alloy channels weren't compared, SiGe among them. The channel's gap, which the barrier for electrons subtracts, is unchecked, as are the density, the permittivity and the bonds.", "properties": {}}, "caveats": ["The potential feels no long-range field, and it sets where the ions near the interface end up, and so the interface's dipole. Melting eight pairs again in r²SCAN moved their mean barriers by up to 0.7 eV, and the standard errors leave that out.", "A stack has a gap if r²SCAN gives it over 0.3 eV at its one k-point. The others are averaged in, and the mean is unsound if they are the majority.", "By our own rule, a cell is partly crystallised if its cations' strongest Bragg peak is over half a perfect crystal's. Glassy ones have 0.15 to 0.4 of it, and some lie between.", "The hybrid's gaps of these glasses can miss those of real films by about 2 eV either way. Silica's is 9.9 eV against a measured 8.9 (Afanas'ev and Stesmans, 2000)."], "against_photoemission": "This very pair wasn't compared. In the check's Si₀.₅₇Hf₀.₄₃O₁.₂₆N₀.₄₉ on Si, the insulator's conduction edge over the channel's valence edge is 0.38 eV above one group's measured value, and the barrier for holes is 0.60 eV above one group's measured value. Nitrogen moves the valence edge, and this design may miss by another amount.", "this_stack": {"electron_barrier_ev": null, "hole_barrier_ev": null, "r2scan_gap_at_one_k_point_ev": 0.099}, "mean_of_all_stacks": {"electron_barrier_ev": null, "hole_barrier_ev": null, "percent_with_a_gap": 20.0}, "partly_crystallised": false, "strongest_bragg_peak_of_the_cations": 0.248, "mean_atom_of_the_channel_faces": {"bonds_to_insulator_anions": 1.812, "bonds_to_insulator_cations": 0.438, "bonds_along_the_face": 0.125, "share_with_under_four_bonds": 0.0}, "largest_force_left_ev_angstrom": 0.067, "quench_ps": 13.8, "structure_from_learned_potential": {"lattice_angstrom": [[10.88, 0.0, 0.0], [0.0, 10.88, 0.0], [0.0, 0.0, 31.819]], "sites_fractional": [["Si", 0.0427, 0.01, 0.431], ["Si", 0.2451, 0.2303, 0.4297], ["Si", 0.9845, 0.4863, 0.4331], ["Si", 0.2668, 0.7402, 0.4391], ["Si", 0.4586, 0.9664, 0.4342], ["Si", 0.7794, 0.2765, 0.4155], ["Si", 0.5233, 0.5203, 0.4282], ["Si", 0.7187, 0.7411, 0.4359], ["Si", 0.1297, 0.3778, 0.3895], ["Si", 0.3797, 0.1217, 0.3851], ["Si", 0.1378, 0.8602, 0.3882], ["Si", 0.3746, 0.6248, 0.3868], ["Si", 0.6277, 0.3851, 0.3797], ["Si", 0.8959, 0.1197, 0.3843], ["Si", 0.6191, 0.8792, 0.389], ["Si", 0.8765, 0.6377, 0.3914], ["Si", 0.0086, 0.2543, 0.3423], ["Si", 0.25, 0.9968, 0.3435], ["Si", 0.0011, 0.7523, 0.3443], ["Si", 0.2515, 0.4995, 0.344], ["Si", 0.5012, 0.2506, 0.342], ["Si", 0.7523, 0.9998, 0.3448], ["Si", 0.5, 0.7514, 0.3438], ["Si", 0.7587, 0.5122, 0.3422], ["Si", 0.125, 0.125, 0.2992], ["Si", 0.375, 0.375, 0.2992], ["Si", 0.125, 0.625, 0.2992], ["Si", 0.375, 0.875, 0.2992], ["Si", 0.625, 0.125, 0.2992], ["Si", 0.875, 0.375, 0.2992], ["Si", 0.625, 0.625, 0.2992], ["Si", 0.875, 0.875, 0.2992], ["Si", 0.0, 0.0, 0.2564], ["Si", 0.25, 0.25, 0.2564], ["Si", 0.0, 0.5, 0.2564], ["Si", 0.25, 0.75, 0.2564], ["Si", 0.5, 0.0, 0.2564], ["Si", 0.75, 0.25, 0.2564], ["Si", 0.5, 0.5, 0.2564], ["Si", 0.75, 0.75, 0.2564], ["Si", 0.125, 0.375, 0.2137], ["Si", 0.375, 0.125, 0.2137], ["Si", 0.125, 0.875, 0.2137], ["Si", 0.375, 0.625, 0.2137], ["Si", 0.625, 0.375, 0.2137], ["Si", 0.875, 0.125, 0.2137], ["Si", 0.625, 0.875, 0.2137], ["Si", 0.875, 0.625, 0.2137], ["Si", 0.0, 0.25, 0.171], ["Si", 0.25, 0.0, 0.171], ["Si", 0.0, 0.75, 0.171], ["Si", 0.25, 0.5, 0.171], ["Si", 0.5, 0.25, 0.171], ["Si", 0.75, 0.0, 0.171], ["Si", 0.5, 0.75, 0.171], ["Si", 0.75, 0.5, 0.171], ["Si", 0.125, 0.125, 0.1282], ["Si", 0.375, 0.375, 0.1282], ["Si", 0.125, 0.625, 0.1282], ["Si", 0.375, 0.875, 0.1282], ["Si", 0.625, 0.125, 0.1282], ["Si", 0.875, 0.375, 0.1282], ["Si", 0.625, 0.625, 0.1282], ["Si", 0.875, 0.875, 0.1282], ["Si", 0.9978, 0.9991, 0.086], ["Si", 0.2546, 0.2465, 0.0865], ["Si", 0.0059, 0.4935, 0.0837], ["Si", 0.25, 0.7469, 0.0837], ["Si", 0.4921, 0.0051, 0.087], ["Si", 0.753, 0.2499, 0.084], ["Si", 0.5024, 0.4933, 0.0854], ["Si", 0.7559, 0.7459, 0.087], ["Si", 0.1385, 0.3675, 0.042], ["Si", 0.3617, 0.114, 0.0406], ["Si", 0.123, 0.8771, 0.0423], ["Si", 0.3743, 0.6122, 0.0431], ["Si", 0.6255, 0.3688, 0.0397], ["Si", 0.8756, 0.1218, 0.0414], ["Si", 0.6208, 0.8756, 0.0518], ["Si", 0.8789, 0.62, 0.0424], ["Si", 0.0362, 0.2162, 0.0014], ["Si", 0.1837, 0.0434, 0.9989], ["Si", 0.9826, 0.7676, 0.9997], ["Si", 0.29, 0.461, 0.9941], ["Si", 0.4887, 0.2388, 0.999], ["Si", 0.7519, 0.9713, 0.0049], ["Si", 0.4948, 0.7589, 0.009], ["Si", 0.7108, 0.5437, 0.0027], ["Si", 0.7172, 0.8345, 0.6541], ["O", 0.7934, 0.4141, 0.7975], ["Si", 0.1199, 0.7591, 0.9042], ["Si", 0.7314, 0.3918, 0.9199], ["N", 0.2172, 0.6396, 0.7885], ["N", 0.4027, 0.296, 0.8784], ["N", 0.4823, 0.0839, 0.737], ["O", 0.6913, 0.0742, 0.6122], ["Si", 0.221, 0.1213, 0.4993], ["O", 0.1995, 0.6901, 0.6298], ["N", 0.0815, 0.1028, 0.527], ["N", 0.2136, 0.1394, 0.7434], ["N", 0.3849, 0.2792, 0.7122], ["O", 0.1961, 0.4147, 0.7402], ["Si", 0.5081, 0.4508, 0.7857], ["N", 0.5864, 0.7604, 0.6225], ["Si", 0.6945, 0.1915, 0.5004], ["Si", 0.7412, 0.5931, 0.6975], ["N", 0.8122, 0.6431, 0.8308], ["Si", 0.4914, 0.7888, 0.8785], ["N", 0.7627, 0.7701, 0.9095], ["N", 0.0475, 0.0416, 0.805], ["Si", 0.5313, 0.7496, 0.5687], ["Si", 0.8297, 0.0236, 0.5928], ["Si", 0.9576, 0.0129, 0.676], ["O", 0.3966, 0.3919, 0.5486], ["Si", 0.6109, 0.5497, 0.501], ["N", 0.9997, 0.4965, 0.4897], ["Si", 0.7303, 0.9067, 0.5183], ["N", 0.863, 0.9439, 0.5469], ["N", 0.8317, 0.9101, 0.8369], ["Si", 0.5379, 0.235, 0.7259], ["N", 0.195, 0.9874, 0.9469], ["N", 0.1467, 0.6318, 0.8741], ["Si", 0.8771, 0.8522, 0.9365], ["Si", 0.722, 0.0281, 0.8291], ["O", 0.9672, 0.2747, 0.8279], ["Si", 0.1429, 0.7653, 0.7642], ["N", 0.8496, 0.9368, 0.6406], ["N", 0.142, 0.6813, 0.7171], ["Si", 0.3859, 0.2618, 0.9311], ["N", 0.6711, 0.0606, 0.8811], ["Si", 0.5809, 0.9566, 0.741], ["N", 0.7505, 0.5214, 0.9502], ["O", 0.2459, 0.2233, 0.9388], ["N", 0.367, 0.8516, 0.4487], ["N", 0.5845, 0.6003, 0.6908], ["N", 0.621, 0.628, 0.4522], ["N", 0.3226, 0.1144, 0.6613], ["Si", 0.1144, 0.2602, 0.9183], ["N", 0.3973, 0.8594, 0.9882], ["Si", 0.9731, 0.2083, 0.5414], ["O", 0.2619, 0.3632, 0.6144], ["N", 0.851, 0.8555, 0.9897], ["N", 0.1609, 0.1046, 0.448], ["Si", 0.4933, 0.0683, 0.5], ["O", 0.5394, 0.6687, 0.9079], ["N", 0.6619, 0.9499, 0.6914], ["N", 0.1996, 0.2643, 0.8129], ["N", 0.4901, 0.4588, 0.4769], ["Si", 0.782, 0.0979, 0.9211], ["Si", 0.2704, 0.6416, 0.8383], ["O", 0.2636, 0.7756, 0.9198], ["N", 0.9926, 0.9776, 0.7236], ["Si", 0.8544, 0.2698, 0.796], ["Si", 0.1303, 0.4011, 0.5892], ["Si", 0.1245, 0.5732, 0.5097], ["N", 0.0761, 0.0795, 0.6469], ["N", 0.9163, 0.0067, 0.9229], ["Si", 0.1071, 0.0197, 0.7544], ["Si", 0.4884, 0.6788, 0.725], ["N", 0.5342, 0.2216, 0.5087], ["O", 0.7679, 0.1637, 0.8134], ["N", 0.6903, 0.0222, 0.9581], ["Si", 0.2886, 0.3495, 0.8451], ["O", 0.7949, 0.4308, 0.8762], ["Si", 0.5038, 0.7403, 0.8011], ["Si", 0.2732, 0.904, 0.5512], ["N", 0.8648, 0.3847, 0.4407], ["N", 0.2209, 0.5248, 0.9535], ["N", 0.9145, 0.156, 0.5879], ["Si", 0.3291, 0.8918, 0.9429], ["Si", 0.8042, 0.2859, 0.6996], ["Si", 0.8523, 0.4099, 0.4948], ["N", 0.6633, 0.2108, 0.6953], ["Si", 0.7136, 0.0859, 0.6638], ["O", 0.6237, 0.8476, 0.5481], ["N", 0.7365, 0.4801, 0.5161], ["O", 0.7899, 0.7128, 0.6706], ["N", 0.8084, 0.4456, 0.6942], ["Si", 0.428, 0.3349, 0.5021], ["N", 0.3356, 0.5044, 0.8624], ["Si", 0.7568, 0.7772, 0.8539], ["Si", 0.9864, 0.2027, 0.6316], ["N", 0.4095, 0.5697, 0.6108], ["Si", 0.9886, 0.9047, 0.8261], ["N", 0.5832, 0.4691, 0.8335], ["N", 0.618, 0.6711, 0.9871], ["Si", 0.4948, 0.6522, 0.6485], ["Si", 0.7418, 0.5014, 0.8358], ["Si", 0.1412, 0.5495, 0.7511], ["Si", 0.2331, 0.7405, 0.6767], ["Si", 0.217, 0.0106, 0.6415], ["O", 0.6484, 0.9906, 0.786], ["Si", 0.9012, 0.6583, 0.7838], ["N", 0.0954, 0.1438, 0.8825], ["O", 0.0404, 0.3437, 0.6289], ["O", 0.1587, 0.3767, 0.8854], ["N", 0.366, 0.7734, 0.5653], ["N", 0.1725, 0.5444, 0.563], ["Si", 0.3711, 0.2638, 0.6549], ["Si", 0.4102, 0.4155, 0.5979], ["Si", 0.5643, 0.034, 0.9232], ["N", 0.0752, 0.8826, 0.873], ["Si", 0.6688, 0.6611, 0.936], ["O", 0.0646, 0.3278, 0.5512], ["Si", 0.254, 0.2899, 0.7615], ["N", 0.3403, 0.0296, 0.5211], ["Si", 0.0787, 0.1753, 0.8309], ["N", 0.3844, 0.7029, 0.6856], ["N", 0.2054, 0.6466, 0.4753], ["N", 0.4919, 0.1583, 0.9485], ["Si", 0.0745, 0.0078, 0.9077], ["N", 0.4856, 0.5996, 0.7722], ["N", 0.9945, 0.5309, 0.7692], ["N", 0.0021, 0.781, 0.791], ["N", 0.2945, 0.2614, 0.4824], ["N", 0.6052, 0.7912, 0.8401], ["N", 0.791, 0.6115, 0.7481], ["O", 0.6974, 0.2025, 0.4496], ["N", 0.8873, 0.2939, 0.7453], ["N", 0.0095, 0.2775, 0.9543], ["O", 0.5548, 0.627, 0.5407], ["O", 0.7686, 0.2494, 0.93], ["N", 0.4593, 0.9202, 0.9082], ["Si", 0.8683, 0.461, 0.7458], ["N", 0.5182, 0.8148, 0.7528], ["N", 0.6555, 0.0408, 0.5105], ["O", 0.2662, 0.9778, 0.5965], ["Si", 0.0195, 0.9505, 0.5229], ["O", 0.3769, 0.3707, 0.7949], ["N", 0.4022, 0.3571, 0.9765], ["Si", 0.4899, 0.4299, 0.8743], ["N", 0.4869, 0.3235, 0.63], ["O", 0.7596, 0.8154, 0.479], ["Si", 0.2096, 0.5156, 0.9033], ["O", 0.204, 0.9, 0.7627], ["N", 0.011, 0.7627, 0.9442], ["O", 0.9797, 0.9452, 0.4723], ["O", 0.5807, 0.4058, 0.9135], ["Si", 0.2828, 0.6516, 0.5885], ["O", 0.5801, 0.3488, 0.757], ["N", 0.8443, 0.2543, 0.514], ["O", 0.2185, 0.8917, 0.6735], ["N", 0.8693, 0.1672, 0.6693], ["N", 0.1306, 0.8573, 0.5387], ["Si", 0.3428, 0.1193, 0.7144], ["N", 0.3862, 0.7482, 0.8398]]}, "structure_after_r2scan": {"lattice_angstrom": [[10.88, 0.0, 0.0], [0.0, 10.88, 0.0], [0.0, 0.0, 31.819]], "sites_fractional": [["Si", 0.0385, 0.0121, 0.4297], ["Si", 0.2425, 0.2314, 0.4288], ["Si", 0.9816, 0.4877, 0.4317], ["Si", 0.2618, 0.7393, 0.4374], ["Si", 0.4573, 0.9701, 0.433], ["Si", 0.7743, 0.2788, 0.4149], ["Si", 0.5195, 0.5195, 0.4269], ["Si", 0.7149, 0.7417, 0.4346], ["Si", 0.1279, 0.3787, 0.389], ["Si", 0.3797, 0.1252, 0.3845], ["Si", 0.1338, 0.8644, 0.3863], ["Si", 0.3725, 0.6233, 0.3848], ["Si", 0.6246, 0.3874, 0.3781], ["Si", 0.8911, 0.1203, 0.3841], ["Si", 0.6163, 0.8807, 0.3882], ["Si", 0.8747, 0.6398, 0.391], ["Si", 0.0069, 0.2534, 0.3425], ["Si", 0.2512, 0.9984, 0.3431], ["Si", 0.9999, 0.7513, 0.3435], ["Si", 0.2492, 0.4984, 0.3429], ["Si", 0.5008, 0.2506, 0.341], ["Si", 0.7506, 0.9994, 0.3442], ["Si", 0.4997, 0.7514, 0.3434], ["Si", 0.7587, 0.5133, 0.342], ["Si", 0.125, 0.125, 0.2992], ["Si", 0.375, 0.375, 0.2992], ["Si", 0.125, 0.625, 0.2992], ["Si", 0.375, 0.875, 0.2992], ["Si", 0.625, 0.125, 0.2992], ["Si", 0.875, 0.375, 0.2992], ["Si", 0.625, 0.625, 0.2992], ["Si", 0.875, 0.875, 0.2992], ["Si", 0.0, 0.0, 0.2564], ["Si", 0.25, 0.25, 0.2564], ["Si", 0.0, 0.5, 0.2564], ["Si", 0.25, 0.75, 0.2564], ["Si", 0.5, 0.0, 0.2564], ["Si", 0.75, 0.25, 0.2564], ["Si", 0.5, 0.5, 0.2564], ["Si", 0.75, 0.75, 0.2564], ["Si", 0.125, 0.375, 0.2137], ["Si", 0.375, 0.125, 0.2137], ["Si", 0.125, 0.875, 0.2137], ["Si", 0.375, 0.625, 0.2137], ["Si", 0.625, 0.375, 0.2137], ["Si", 0.875, 0.125, 0.2137], ["Si", 0.625, 0.875, 0.2137], ["Si", 0.875, 0.625, 0.2137], ["Si", 0.0, 0.25, 0.171], ["Si", 0.25, 0.0, 0.171], ["Si", 0.0, 0.75, 0.171], ["Si", 0.25, 0.5, 0.171], ["Si", 0.5, 0.25, 0.171], ["Si", 0.75, 0.0, 0.171], ["Si", 0.5, 0.75, 0.171], ["Si", 0.75, 0.5, 0.171], ["Si", 0.125, 0.125, 0.1282], ["Si", 0.375, 0.375, 0.1282], ["Si", 0.125, 0.625, 0.1282], ["Si", 0.375, 0.875, 0.1282], ["Si", 0.625, 0.125, 0.1282], ["Si", 0.875, 0.375, 0.1282], ["Si", 0.625, 0.625, 0.1282], ["Si", 0.875, 0.875, 0.1282], ["Si", 0.9955, 0.0003, 0.0852], ["Si", 0.2527, 0.2499, 0.0858], ["Si", 0.004, 0.4969, 0.0834], ["Si", 0.2473, 0.7493, 0.0832], ["Si", 0.4884, 0.0073, 0.0864], ["Si", 0.7508, 0.2521, 0.0835], ["Si", 0.5003, 0.495, 0.0845], ["Si", 0.7535, 0.7477, 0.0863], ["Si", 0.136, 0.3723, 0.0413], ["Si", 0.3596, 0.1177, 0.0394], ["Si", 0.1216, 0.8799, 0.0407], ["Si", 0.3695, 0.6132, 0.0426], ["Si", 0.6246, 0.3725, 0.0382], ["Si", 0.8725, 0.1247, 0.0404], ["Si", 0.6185, 0.8787, 0.051], ["Si", 0.8776, 0.624, 0.0409], ["Si", 0.0326, 0.2212, 0.0002], ["Si", 0.1809, 0.0487, 0.9982], ["Si", 0.9778, 0.7737, 0.998], ["Si", 0.2853, 0.4654, 0.992], ["Si", 0.4847, 0.244, 0.9973], ["Si", 0.7479, 0.9768, 0.0035], ["Si", 0.4912, 0.7615, 0.0073], ["Si", 0.7092, 0.5486, 0.0011], ["Si", 0.7107, 0.8399, 0.652], ["O", 0.7854, 0.4199, 0.7952], ["Si", 0.1131, 0.7651, 0.9023], ["Si", 0.7251, 0.3974, 0.9181], ["N", 0.2101, 0.6458, 0.7865], ["N", 0.3958, 0.3011, 0.8763], ["N", 0.4748, 0.0898, 0.7342], ["O", 0.6847, 0.0749, 0.6101], ["Si", 0.2161, 0.1207, 0.498], ["O", 0.1926, 0.694, 0.628], ["N", 0.0749, 0.1028, 0.5246], ["N", 0.2036, 0.1463, 0.7407], ["N", 0.3757, 0.2837, 0.7094], ["O", 0.1867, 0.4199, 0.7377], ["Si", 0.4994, 0.4574, 0.7838], ["N", 0.5794, 0.7649, 0.6198], ["Si", 0.6887, 0.1952, 0.4997], ["Si", 0.7335, 0.5989, 0.6955], ["N", 0.8026, 0.6492, 0.8282], ["Si", 0.4846, 0.7943, 0.8768], ["N", 0.7567, 0.7754, 0.9073], ["N", 0.0397, 0.0473, 0.8028], ["Si", 0.5234, 0.7528, 0.5666], ["Si", 0.8238, 0.0245, 0.5911], ["Si", 0.9489, 0.0151, 0.6738], ["O", 0.3904, 0.3967, 0.547], ["Si", 0.6047, 0.5512, 0.4997], ["N", 0.995, 0.4995, 0.488], ["Si", 0.7248, 0.9082, 0.5165], ["N", 0.8574, 0.9446, 0.5449], ["N", 0.8244, 0.9154, 0.8341], ["Si", 0.5283, 0.2415, 0.7237], ["N", 0.1896, 0.9924, 0.9452], ["N", 0.139, 0.6373, 0.8721], ["Si", 0.871, 0.8577, 0.9346], ["Si", 0.7149, 0.034, 0.8273], ["O", 0.9624, 0.2818, 0.8247], ["Si", 0.135, 0.7715, 0.7621], ["N", 0.8457, 0.9369, 0.6379], ["N", 0.1356, 0.6865, 0.715], ["Si", 0.3802, 0.266, 0.9293], ["N", 0.6643, 0.0653, 0.8792], ["Si", 0.5739, 0.9635, 0.739], ["N", 0.744, 0.5273, 0.9479], ["O", 0.2402, 0.228, 0.9358], ["N", 0.3587, 0.8553, 0.4418], ["N", 0.5768, 0.6069, 0.6886], ["N", 0.615, 0.629, 0.45], ["N", 0.3146, 0.118, 0.6588], ["Si", 0.1077, 0.2647, 0.9165], ["N", 0.391, 0.8575, 0.986], ["Si", 0.968, 0.2091, 0.5396], ["O", 0.2543, 0.3661, 0.6127], ["N", 0.8465, 0.8613, 0.9878], ["N", 0.1575, 0.1057, 0.4459], ["Si", 0.4893, 0.0686, 0.4995], ["O", 0.5343, 0.6737, 0.9058], ["N", 0.6554, 0.9565, 0.689], ["N", 0.1941, 0.268, 0.8108], ["N", 0.4861, 0.4575, 0.4752], ["Si", 0.7755, 0.1028, 0.9194], ["Si", 0.2626, 0.6476, 0.8365], ["O", 0.2575, 0.7819, 0.9171], ["N", 0.9843, 0.9816, 0.7215], ["Si", 0.8474, 0.2757, 0.7939], ["Si", 0.1226, 0.4033, 0.5877], ["Si", 0.1199, 0.575, 0.5084], ["N", 0.0672, 0.0845, 0.6451], ["N", 0.9092, 0.0115, 0.9202], ["Si", 0.0984, 0.0256, 0.7524], ["Si", 0.4812, 0.6853, 0.7229], ["N", 0.5285, 0.2221, 0.5089], ["O", 0.7618, 0.1698, 0.8118], ["N", 0.6845, 0.0262, 0.9563], ["Si", 0.2806, 0.354, 0.8435], ["O", 0.7869, 0.4356, 0.8738], ["Si", 0.4962, 0.7474, 0.7992], ["Si", 0.2651, 0.9047, 0.5497], ["N", 0.8616, 0.3872, 0.4389], ["N", 0.2151, 0.5275, 0.9512], ["N", 0.9073, 0.1574, 0.5857], ["Si", 0.3229, 0.8964, 0.9411], ["Si", 0.7944, 0.2922, 0.6974], ["Si", 0.8487, 0.4122, 0.4935], ["N", 0.6526, 0.2182, 0.6925], ["Si", 0.7031, 0.0934, 0.6618], ["O", 0.6127, 0.8503, 0.5441], ["N", 0.7316, 0.4828, 0.5137], ["O", 0.7821, 0.7172, 0.668], ["N", 0.7994, 0.4515, 0.6917], ["Si", 0.423, 0.3356, 0.5014], ["N", 0.3283, 0.5099, 0.8601], ["Si", 0.7494, 0.7838, 0.8519], ["Si", 0.9767, 0.206, 0.6296], ["N", 0.4029, 0.573, 0.6091], ["Si", 0.9818, 0.9105, 0.8243], ["N", 0.5749, 0.4737, 0.8313], ["N", 0.615, 0.6774, 0.9856], ["Si", 0.4875, 0.658, 0.6465], ["Si", 0.7335, 0.5066, 0.8338], ["Si", 0.1334, 0.5551, 0.7494], ["Si", 0.2256, 0.7458, 0.6749], ["Si", 0.2078, 0.0153, 0.6397], ["O", 0.6424, 0.9984, 0.7835], ["Si", 0.8939, 0.6645, 0.7819], ["N", 0.0878, 0.1489, 0.8805], ["O", 0.0305, 0.3474, 0.6266], ["O", 0.1506, 0.3821, 0.8831], ["N", 0.3583, 0.7752, 0.5633], ["N", 0.1658, 0.5465, 0.5616], ["Si", 0.3632, 0.2667, 0.6526], ["Si", 0.4035, 0.4189, 0.5965], ["Si", 0.5585, 0.039, 0.9217], ["N", 0.0693, 0.8886, 0.8708], ["Si", 0.6638, 0.6669, 0.9341], ["O", 0.0611, 0.3281, 0.5493], ["Si", 0.2466, 0.2963, 0.7595], ["N", 0.3351, 0.0278, 0.519], ["Si", 0.072, 0.1804, 0.829], ["N", 0.3771, 0.7087, 0.6832], ["N", 0.2015, 0.6439, 0.4727], ["N", 0.4861, 0.1629, 0.9468], ["Si", 0.0681, 0.0131, 0.9062], ["N", 0.4793, 0.6066, 0.7701], ["N", 0.9866, 0.5371, 0.7667], ["N", 0.9949, 0.787, 0.789], ["N", 0.2909, 0.2607, 0.4812], ["N", 0.5976, 0.7983, 0.838], ["N", 0.7849, 0.6185, 0.7455], ["O", 0.6878, 0.2113, 0.4489], ["N", 0.8774, 0.2993, 0.7428], ["N", 0.0026, 0.2788, 0.9525], ["O", 0.5472, 0.629, 0.5388], ["O", 0.7625, 0.2546, 0.9271], ["N", 0.4531, 0.9256, 0.9066], ["Si", 0.86, 0.4669, 0.7436], ["N", 0.511, 0.8215, 0.7506], ["N", 0.6526, 0.043, 0.5078], ["O", 0.2505, 0.981, 0.594], ["Si", 0.0132, 0.9503, 0.521], ["O", 0.3675, 0.3781, 0.7922], ["N", 0.3961, 0.3607, 0.9745], ["Si", 0.4824, 0.4346, 0.8725], ["N", 0.4795, 0.3244, 0.6275], ["O", 0.7558, 0.8157, 0.4775], ["Si", 0.2022, 0.5207, 0.9011], ["O", 0.1965, 0.906, 0.76], ["N", 0.0057, 0.7693, 0.9423], ["O", 0.9743, 0.9464, 0.4701], ["O", 0.5742, 0.4107, 0.9112], ["Si", 0.2758, 0.6542, 0.5872], ["O", 0.5703, 0.3559, 0.7544], ["N", 0.8397, 0.257, 0.5121], ["O", 0.2103, 0.8963, 0.6713], ["N", 0.858, 0.1718, 0.6668], ["N", 0.1259, 0.8554, 0.5342], ["Si", 0.3334, 0.1238, 0.7124], ["N", 0.3792, 0.7534, 0.8378]]}, "definitions": "The barrier for holes is the channel's valence edge less the insulator's, and that for electrons is the insulator's conduction edge less the channel's. By our own rule, the glass's valence edge passes over one filled level for every 20 anions, which in oxides usually puts it 0.2 to 0.7 eV under the highest, and with nitrogen can put it further. Its conduction edge passes over up to as many empty levels that are spread over fewer than ten atoms.", "notes_on_the_results": {"why_null": "Most of this design's stacks have no gap, so charge can cross their interfaces and pin the line-up. The mean barriers are left null, as are those of each stack with no gap."}, "run_times": ["r²SCAN and HSE06 on the channel's crystal in our DFT code (8 atoms): 26 s on 16 vCPUs (Intel Xeon).", "melt, quench and vibrations of the glass with PET-MAD, 6 runs (129 atoms): 2,822 to 3,154 s each on 4 vCPUs (AMD EPYC).", "r²SCAN relaxation of the glass in our DFT code, 5 runs (129 atoms): 83 to 142 s each on 16 vCPUs (AMD EPYC, Intel Xeon).", "levels of the glass in our DFT code, once with HSE06 and twice with dielectric-dependent PBE0, 5 runs (129 atoms): 141 to 441 s each on 16 vCPUs (AMD EPYC, Intel Xeon).", "r²SCAN relaxation of the glass in our DFT code, with no result: 363 s on 16 vCPUs (Intel Xeon).", "melt and quench of the insulator on the channel with PET-MAD, 10 runs (246 atoms): 837 to 1,538 s each on 16 vCPUs (AMD EPYC, Intel Xeon).", "r²SCAN relaxation of the stack in our DFT code, 10 runs (246 atoms): 117 to 325 s each on 16 vCPUs (AMD EPYC, Intel Xeon)."]}